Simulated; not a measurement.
{"formula": "CrRu6Al5", "space_group": "Cmmm", "property": "Mössbauer parameters", "of": {"nucleus": "99Ru"}, "method": {"name": "r²SCAN", "program": "dft", "known_error": "In our tests its isomer shifts missed 11 measured ones by 0.06 mm/s on average, of a range of 1.9."}, "notes": ["The parameters are for atoms at rest. Velocities are for the γ ray of 89.4 keV. The coupling is eQVzz, for the excited level's tabulated quadrupole moment Q of +231 mb (Stone, IAEA, INDC(NDS)-0833, 2021). A site's number counts its element's sites in the structure's order.", "The isomer shift is against Ru metal, from the density at the nucleus by a straight line that is fitted to the measured shifts of 11 sites. Four of those are complex ions, which we calculated in salts of our own choice. We haven't compared this nucleus's calculated couplings with measured ones.", "The remaining notes are on the crystal's structure and ground state.", "r²SCAN puts the magnetic metals Cr, Fe and Co too low in energy beside many of their compounds, so one that has been made can seem unstable, most of all where that element is among its competing phases."], "values": {"sites": {"Ru1": {"isomer_shift_mm_per_s": -0.27, "quadrupole_coupling_mm_per_s": -0.23, "Vzz_1e21_V_per_m2": -3.01, "asymmetry": 0.59, "Vzz_axis": "along b"}, "Ru2": {"isomer_shift_mm_per_s": -0.34, "quadrupole_coupling_mm_per_s": 0.19, "Vzz_1e21_V_per_m2": 2.49, "asymmetry": 0.43, "Vzz_axis": "along its bonds to Al and Cr"}}, "mean_isomer_shift_mm_per_s": -0.32}, "structure": {"cell": {"a": 4.203, "b": 12.605, "c": 5.954}, "sites": [["Cr", "2a", 0, 0, 0], ["Ru", "4l", 0, 0.5, 0.2453], ["Ru", "8n", 0, 0.1642, 0.2486], ["Al", "2d", 0, 0, 0.5], ["Al", "4i", 0, 0.3322, 0], ["Al", "4j", 0, 0.334, 0.5]], "relaxed_in": "r²SCAN", "starting_structure": "a calculated one from the Alexandria database"}, "ground_state": {"method": "r²SCAN", "program": "dft", "energy_above_hull_meV_per_atom": 2, "magnetic_order": "none"}, "notes_on_the_results": {"notes": ["By Löwdin's projections, Ru1's d orbitals hold 7.50 electrons, and dxy + dx²−y² − (dxz + dyz)/2 − dz² is −0.15, with z along the axis of Vzz; Ru2's d orbitals hold 7.56 electrons, and dxy + dx²−y² − (dxz + dyz)/2 − dz² is +0.15, with z along the axis of Vzz. These counts move charge from anions to cations, so they compare only between sites with like neighbours, and to about 0.03 electron. A positive imbalance makes Vzz more positive, but uneven p orbitals, which aren't counted, often outweigh it."]}, "run_times": {"this_property": ["r²SCAN single point with electric field gradients (12 atoms, 1,200 k-points): 17 s on 16 vCPUs (AMD EPYC).", "r²SCAN single point with electric field gradients (12 atoms, 540 k-points): 22 s on 4 vCPUs (AMD EPYC).", "r²SCAN single point (12 atoms, 540 k-points): 38 s on 4 vCPUs (AMD EPYC).", "Together these used 8.5 vCPU-minutes."]}}